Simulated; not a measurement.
{"formula": "RbK2MnCl6", "space_group": "P2_1/c", "property": "relaxed structure and formation energy", "method": {"name": "r²SCAN+U+rVV10 (U = 1.7 eV on Mn)", "program": "dft", "known_error": "On oxides and halides with a U in our tests, it missed measured formation enthalpies by 0.03 eV per atom and volumes by 2% on average. Its competing phases and elements may have used any of our builds. Put on one zero, their energies agreed within 0.13 meV per atom in nine of ten, but about one magnetic run in fifty ended in another state."}, "notes": ["A learned potential took the relaxation's first steps, and DFT finished it. No distortion of lower symmetry was looked for, except any that an order of spins or orbitals brings, so the crystal may be unstable against one.", "The hull is built from a list of measured and predicted phases of these elements, in the same method. Most of those were relaxed by a learned potential and then loosely by DFT, which in a few left the potential's cell as it was.", "The energies of the metals with a U, and of O₂, F₂ and Cl₂, each have a shift that is fitted to measured formation enthalpies.", "A label such as Cl1 counts that element's sites, in the structure's order.", "The formation energy is relative to bcc Rb, bcc K, Mn's fitted energy and Cl₂'s fitted energy.", "Our list of phases has no other structure of this formula, so none was compared.", "In our tests on five chlorides and bromides, the gap in r²SCAN with a U was up to 1.5 eV too narrow.", "r²SCAN+U+rVV10 can choose the wrong magnetic order, or give one to a crystal that really has none."], "caution": "Some of these results are doubtful; see the notes after them.", "values": {"formation_energy_eV_per_atom": -1.853, "energy_above_hull_meV_per_atom": 53, "band_gap_eV": 0.73, "gap_is_direct": false, "least_direct_gap_eV": 0.78, "density_g_per_cm3": 2.51, "volume_Å3_per_atom": 28.52, "magnetic_order": "ferromagnetic", "kind_of_order_is_decided_in_this_method": false, "net_moment_μB_per_formula_unit": 4.0, "dimensions_of_bonding": 3, "is_polar": false, "nearest_neighbours_Å": {"Mn–Cl": 2.31, "K–Cl": 3.07, "Rb–Cl": 3.17}, "neighbours": {"Rb": "6 Cl (2 at 3.17 and 4 at 3.20 Å) [RbCl₆ octahedron, angles 78 to 102°]", "K": "7 Cl at 3.07 to 3.40 Å [1 more Cl at 4.06 Å]", "Mn": "6 Cl (2 at 2.31, 2 at 2.34 and 2 at 2.60 Å) [MnCl₆ octahedron, uneven bonds]", "Cl1": "1 Mn at 2.34 Å, 3 K (1 at 3.16, 1 at 3.36 and 1 at 3.40 Å) and 1 Rb at 3.20 Å", "Cl2": "1 Mn at 2.60 Å, 2 K at 3.07 and 3.15 Å and 1 Rb at 3.17 Å", "Cl3": "1 Mn at 2.31 Å, 2 K at 3.10 Å and 1 Rb at 3.20 Å"}, "lowest_mixture_of_other_formulas": [{"formula": "K4MnCl6", "space_group": "R-3c", "share_of_atoms": 0.55, "formation_energy_eV_per_atom": -2.097, "structure_is_by_analogy": true}, {"formula": "Rb2MnCl6", "space_group": "Fm-3m", "share_of_atoms": 0.45, "formation_energy_eV_per_atom": -1.671, "structure_is_from": "the Materials Project"}], "energy_above_that_mixture_meV_per_atom": 53}, "structure": {"cell": {"a": 7.109, "b": 7.957, "c": 11.936, "beta": 122.35}, "sites": [["Rb", "2a", 0, 0, 0], ["K", "4e", 0.2052, 0.0799, 0.7422], ["Mn", "2d", 0.5, 0, 0.5], ["Cl", "4e", 0.1909, 0.1552, 0.4608], ["Cl", "4e", 0.256, 0.7317, 0.4077], ["Cl", "4e", 0.4241, 0.0686, 0.2913]], "relaxed_in": "r²SCAN+U+rVV10 (U = 1.7 eV on Mn)", "before_relaxation": {"source": "a calculated one from the Alexandria database", "space_group": "P2_1/c", "cell": {"a": 7.339, "b": 8.03, "c": 12.507, "beta": 123.22}, "sites": [["Rb", "2a", 0, 0, 0], ["K", "4e", 0.2077, 0.0678, 0.7393], ["Mn", "2d", 0.5, 0, 0.5], ["Cl", "4e", 0.2077, 0.1582, 0.4646], ["Cl", "4e", 0.2435, 0.7337, 0.4075], ["Cl", "4e", 0.4184, 0.0668, 0.2983]]}}, "notes_on_the_results": {"notes": ["Another state ties with parallel spins, which are shown by convention.", "The magnetic order is undecided, since the lowest states are too close to rank with confidence. The spins lie 7.1 Å or more apart and hardly couple, so they would be paramagnetic at all but the lowest temperatures.", "The gap depends on the order: in r²SCAN+U+rVV10 and on the same k-points, another state, with opposed spins and no net moment, has a gap that is 0.10 eV wider.", "Occupations of the d shells' natural orbitals, out of 1 for each spin, with U = 1.7 eV on Mn: Mn, majority 1.00 × 3, 0.99, 0.59 and minority 0.24, 0.15, 0.06, 0.05 × 2.", "The electrons with a U may settle in several states, and this is the lowest that a search found in this cell.", "The band gap is indirect, from the zone-boundary point k = (0.5, 0, 0) to Γ. Both edges of the gap belong to the majority spin. The least direct gap within one spin lies at a point near k = (0.24, 0.21, −0.21). Here k is in the reciprocal axes of the conventional cell."]}, "run_times": {"relaxation_and_ground_state": ["The learned potential PET-OMat, first guess at the structure, which DFT may not use (20 atoms): 11 s on 4 vCPUs (AMD EPYC).", "r²SCAN+U+rVV10 single point, 14 runs (spin-polarised): from 8 s (20 atoms, 24 k-points) to 79 s (40 atoms, 36 k-points) on 16 vCPUs (Intel Xeon), summing to 5.9 min.", "r²SCAN+U+rVV10 single point, 2 runs (20 atoms, 12 k-points, spin-polarised, light settings): 24 to 44 s each on 4 vCPUs (Intel Xeon).", "r²SCAN+U+rVV10 search for the lowest filling of the orbitals, 2 runs (20 atoms, 4 k-points, spin-polarised, light settings): 42 to 79 s each on 4 vCPUs (Intel Xeon).", "r²SCAN+U+rVV10 relaxation (20 atoms, 36 k-points, spin-polarised, 8 steps): 52 s on 16 vCPUs (Intel Xeon).", "r²SCAN+U+rVV10 single point with band energies, 2 runs (20 atoms, 72 k-points, spin-polarised): 53 s (bands at 42 k-points) and 82 s (bands at 98 k-points) on 16 vCPUs (Intel Xeon).", "Together these used 2.6 vCPU-hours."]}}